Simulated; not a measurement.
{"formula": "Cu4ZrTe4", "space_group": "I-42m", "property": "Pockels effect", "method": {"name": "r²SCAN perturbation theory for χ⁽²⁾, the Raman tensors and the Born charges, and r²SCAN+rVV10 finite displacements for the vibrations at Γ, in a clamped cell at 0 K and at low optical frequency", "program": "The DFT code, with our own scripts for combining those by Veithen, Gonze and Ghosez's formula", "known_error": "In our tests on three crystals whose gaps in r²SCAN are under 1.5 eV, CdSe's r was 0.9 times the measured one, GaAs's 1.4 times, and CuCl's had the wrong sign."}, "notes": ["r is in Voigt's notation, with x, y and z along a, b and c. Symmetry gives the entries that aren't listed, and all change sign in the inverted crystal.", "Each largest value is over all polarisations of the light and directions of the field. The field's sense, which isn't given, is the one that makes r positive, and its parts' signs follow that.", "A field E changes the refractive index n by −n³rE/2.", "Copper's filled 3d levels lie too high in r²SCAN, which often makes the gap far too narrow, so the electrons' response may be several times too large.", "The values leave out spin–orbit coupling.", "The remaining notes are on the crystal's structure and ground state.", "r²SCAN+rVV10 puts Cu's and Ag's filled d levels too high, so such a compound's gap is typically 0.6 to 1.1 eV too narrow, and can close."], "structure": {"cell": {"a": 5.987, "c": 12.25}, "sites": [["Cu", "4c", 0, 0.5, 0], ["Cu", "4e", 0, 0, 0.2343], ["Zr", "2a", 0, 0, 0], ["Te", "8i", 0.2355, 0.2355, 0.3716]], "relaxed_in": "r²SCAN+rVV10", "starting_structure": "a calculated one from the Alexandria database"}, "values": {"largest_r_pm_per_V": 3.13, "largest_n3r_pm_per_V": 104, "largest_n3r_over_the_permittivity_along_the_field_pm_per_V": 9.5, "of_the_largest_r": {"light_polarised": "at θ = 58° from z and φ = 45° from x", "field": "at θ = 48° from z and φ = 45° from x", "electrons_part_pm_per_V": 3.65, "ions_part_pm_per_V": -0.52, "clamped_permittivity_along_the_field": 11.0, "vibrations_that_give_most": [{"frequency_cm-1": 160, "part_pm_per_V": -0.19, "kinetic_energy": "73% on Cu and 23% on Te"}, {"frequency_cm-1": 148, "part_pm_per_V": -0.13, "kinetic_energy": "70% on Cu and 29% on Te"}, {"frequency_cm-1": 116, "part_pm_per_V": -0.1, "kinetic_energy": "53% on Cu, 25% on Zr and 22% on Te"}]}, "r_pm_per_V": {"r63": 2.89, "r41": 2.61}, "electrons_parts_pm_per_V": {"r63": 3.23, "r41": 3.14}, "ions_parts_pm_per_V": {"r63": -0.34, "r41": -0.53}, "refractive_indices_for_light_polarised": {"across c": 3.202, "along c": 3.249}}, "ground_state": {"method": "r²SCAN+rVV10", "program": "dft", "energy_above_hull_meV_per_atom": 58, "magnetic_order": "none"}, "notes_on_the_results": {"notes": ["The electrons' response keeps r²SCAN's own gap, which is about 1.3 eV on its k-mesh, though a mesh can miss the band edges. The cell is clamped, as above its acoustic resonances, so the part that a piezoelectric strain adds is left out.", "The product n³r is largest for about the same light and field as r.", "The ratio of n³r to the clamped permittivity along the field is largest for about the same light and field as r."]}, "run_times": {"this_property": ["r²SCAN DFPT Raman tensors and χ⁽²⁾ with their ground state (9 atoms, 4×4×4 k-mesh, 7×7×7 k-mesh for the density and further k-points of its own for the field's response): 6.8 min on 16 vCPUs (Intel Xeon).", "r²SCAN+rVV10 finite-difference Γ-point phonons with their ground state (9 atoms, 75 k-points): 50 s on 16 vCPUs (AMD EPYC).", "r²SCAN DFPT permittivity and Born charges with their ground state (9 atoms, 75 k-points, further k-points of its own for the field's response): 49 s on 4 vCPUs (Intel Xeon 6975P-C).", "Together these used 2.1 vCPU-hours."]}}